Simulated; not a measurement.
{"formula": "TlHg2UF6", "space_group": "Fm-3m", "property": "magnetic ground state among collinear orders", "method": {"name": "r²SCAN+U (U = 1 eV on uranium)", "program": "dft", "known_error": "On oxides and halides of Ce and uranium we have tested it on only two measured magnets, which are too few to give its error."}, "notes": ["The moments are spins alone, and a site's is that within a sphere whose radius is about 0.4 of its atom's shortest bond.", "The values with spin–orbit coupling rest on a further run, with no atom moved and the spins started along c. All the others leave it out. A small change in an actinide's spin doesn't show that the coupling matters little.", "The moments on uranium are the spins alone, without the orbital moment, which opposes the spin and is usually as large or larger. The real moments on uranium, and their order, may be quite different, or they may vanish.", "In our tests on UO₂, CeO₂ and CeF₃, the gap in r²SCAN+U was about 1 to 3 eV too narrow (against the measured gaps in Chen and Kaltsoyannis, J. Phys. Chem. C 126, 11426, 2022; Lukens et al., Chemical Science, 2023; and Itoh et al., Journal of Luminescence, 2009).", "With spin–orbit coupling a gap in r²SCAN+U is usually too narrow, so it needn't be nearer the real one than the gap without."], "caution": "Some of these results are doubtful; see the notes after them.", "values": {"magnetic_order": "ferromagnetic", "kind_of_order_is_decided_in_this_method": false, "net_moment_μB_per_formula_unit": 1.0, "magnetisation_T": 0.049, "site_moments_μB": {"U": 0.88}, "with_spin_orbit": {"sizes_of_spin_moments_μB": {"U": 0.82}, "net_spin_moment_μB_per_formula_unit": 0.94}, "without_it_on_the_same_k_points": {"sizes_of_spin_moments_μB": {"U": 0.88}, "net_spin_moment_μB_per_formula_unit": 1.0}, "list_of_orders": [{"order": "spins opposed in half of the U–U pairs at 6.95 Å", "energy_meV_per_magnetic_atom": -0.1}, {"order": "spins opposed in 2/3 of the U–U pairs at 6.95 Å", "energy_meV_per_magnetic_atom": -0.1}, {"order": "parallel spins", "energy_meV_per_magnetic_atom": 0}, {"order": "no moments", "energy_meV_per_magnetic_atom": 882}]}, "structure": {"cell": {"a": 9.83}, "sites": [["Tl", "4a", 0, 0, 0], ["Hg", "8c", 0.25, 0.25, 0.25], ["U", "4b", 0.5, 0.5, 0.5], ["F", "24e", 0.288, 0, 0]], "relaxed_in": "r²SCAN+U (U = 1 eV on uranium)", "starting_structure": "a calculated one from the Alexandria database"}, "ground_state": {"method": "r²SCAN+U", "program": "dft", "energy_above_hull_meV_per_atom": 86}, "notes_on_the_results": {"notes": ["By their coarse meshes of k-points, the list's energies can be several meV off.", "The lowest orders that were compared lie within 1 meV per magnetic atom of each other, so in this method the crystal would order only below about 10 K, if at all, unless other pairs of spins couple more strongly.", "The magnetic order is undecided, since the lowest states are too close to rank with confidence. One of them has opposed spins and no net moment, and the values are for another.", "No state is clearly lower than this one, of those found from four collinear starts. The list's distances and energies, per U, are from rougher runs with fewer k-points, on the structure relaxed from parallel spins. With the full k-points, and relaxed only where that promised a gain, the best other state lies 0.1 meV per U lower. That is so slight that parallel spins are shown by convention. The gap depends on the order: in r²SCAN+U and on the same k-points, another state, with opposed spins and no net moment, has a gap that is 0.06 eV wider. In the list, the state at +882 is a metal.", "The electrons with a U may settle in several states, and this is the lowest that a search found in this cell."]}}